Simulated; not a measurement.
{"formula": "Mg2GaSn", "space_group": "P4/mmm", "property": "relaxed structure and formation energy", "method": {"name": "r²SCAN", "program": "dft", "known_error": "On alloys and other crystals with few anions or none in our tests, it missed measured formation enthalpies by 0.05 eV per atom and volumes by 1.5% on average. Its competing phases and elements may have used any of our builds. Put on one zero, their energies agreed within 0.13 meV per atom in nine of ten, but about one magnetic run in fifty ended in another state."}, "notes": ["A learned potential took the relaxation's first steps, and DFT finished it. No distortion of lower symmetry was looked for, except any that an order of spins or orbitals brings, so the crystal may be unstable against one.", "The values with spin–orbit coupling rest on a further run, with no atom moved. All the others leave it out.", "The hull is built from a list of measured and predicted phases of these elements, in the same method. Most of those were relaxed by a learned potential and then loosely by DFT, which in a few left the potential's cell as it was.", "The states at the Fermi level are averaged over about 0.1 eV.", "The formation energy is relative to hcp Mg, α-Ga and grey Sn.", "Our list of phases has no other structure of this formula, so none was compared.", "r²SCAN puts grey tin, the reference for Sn, about 0.1 eV per atom too far below white tin, the metal (against the real difference in Mehl et al., arXiv:2010.07168). So a metal's formation energy can be about 0.1 eV too high for each Sn atom, as our fit to measured intermetallics also finds, with a wide scatter. That changes its energy above the hull only where elemental Sn is a competing phase."], "values": {"formation_energy_eV_per_atom": -0.099, "energy_above_hull_meV_per_atom": 105, "cohesive_energy_eV_per_atom": 2.48, "band_gap_eV": 0.0, "states_at_fermi_level_per_eV_per_atom": 0.35, "unenhanced_sommerfeld_coefficient_mJ_per_K2_per_mol_of_atoms": 0.81, "density_g_per_cm3": 4.68, "volume_Å3_per_atom": 21.03, "magnetic_order": "none", "formation_energy_with_spin_orbit_eV_per_atom": -0.099, "band_gap_with_spin_orbit_eV": 0.0, "states_at_fermi_level_with_spin_orbit_per_eV_per_atom": 0.35, "dimensions_of_bonding": 3, "is_polar": false, "nearest_neighbours_Å": {"Mg–Ga": 3.07, "Mg–Sn": 3.07}, "neighbours": {"Mg": "4 Ga at 3.07 Å, 4 Sn at 3.07 Å and 4 Mg at 3.17 Å [cuboctahedron]", "Ga": "8 Mg at 3.07 Å and 4 Sn at 3.17 Å [cuboctahedron]", "Sn": "8 Mg at 3.07 Å and 4 Ga at 3.17 Å [cuboctahedron]"}, "lowest_mixture_of_other_formulas": [{"formula": "Mg2Sn", "space_group": "Fm-3m", "share_of_atoms": 0.6, "formation_energy_eV_per_atom": -0.26, "structure_is_from": "the Materials Project"}, {"formula": "Mg2Ga5", "space_group": "I4/mmm", "share_of_atoms": 0.35, "formation_energy_eV_per_atom": -0.137, "structure_is_from": "the Materials Project"}, {"formula": "Sn", "share_of_atoms": 0.05}], "energy_above_that_mixture_meV_per_atom": 105}, "structure": {"cell": {"a": 4.486, "c": 4.18}, "sites": [["Mg", "2e", 0, 0.5, 0.5], ["Ga", "1a", 0, 0, 0], ["Sn", "1c", 0.5, 0.5, 0]], "relaxed_in": "r²SCAN", "before_relaxation": {"source": "a calculated one from the Alexandria database", "space_group": "P4/mmm", "cell": {"a": 4.598, "c": 4.121}, "sites": [["Mg", "2e", 0, 0.5, 0.5], ["Ga", "1a", 0, 0, 0], ["Sn", "1c", 0.5, 0.5, 0]]}}, "notes_on_the_results": {"notes": ["The relaxed crystal is itself among the listed phases, one from Alexandria.", "No lower state came from starting with parallel or opposed spins."]}, "run_times": {"relaxation_and_ground_state": ["The learned potential PET-MAD, first guess at the structure, which DFT may not use (4 atoms): 16 s on 4 vCPUs (AMD EPYC).", "r²SCAN single point, 10 runs: from 5 s (4 atoms, 360 k-points, light settings) to 13 s (8 atoms, 192 k-points, spin-polarised, light settings) on 4 vCPUs (Intel Xeon), summing to 96 s.", "r²SCAN relaxation (4 atoms, 432 k-points, 13 steps): 22 s on 4 vCPUs (Intel Xeon).", "r²SCAN relaxation (4 atoms, 2,592 k-points, 6 steps): 14 s on 16 vCPUs (Intel Xeon).", "r²SCAN single point with band energies (4 atoms, 504 k-points, bands at 249 k-points): 12 s on 4 vCPUs (Intel Xeon).", "r²SCAN single point with density of states (4 atoms, 2,000 k-points): 23 s on 4 vCPUs (Intel Xeon).", "r²SCAN+SOC single point with density of states (4 atoms, 2,000 k-points): 7 s on 16 vCPUs (AMD EPYC).", "Together these used 17 vCPU-minutes."]}}